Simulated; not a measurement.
{"material": "Cu(111) on TiB(210) (FeB structure)", "family": "metal films on borides", "design": {"metal": "Cu(111)", "substrate": "TiB(210)"}, "interface": "Cu(111) on TiB(210) (FeB structure)", "metal_structure": "fcc", "model": "A clean film on a clean face, at 0 K. It is strained to a common cell with at least six of its atoms to a layer, and never to a smaller one or a multiple of that, even where the two lattices match, so it usually meets the face at many different sites. The work of adhesion is the work to part them, or twice the metal's surface energy if that is less. The contact angle follows from it by the Young–Dupré equation.", "method": "r²SCAN+rVV10 with PAW at 450 eV, in the DFT code. The learned potential PET-MAD searched for the face's reconstruction and the film's placing, and DFT relaxed the lowest that it found, with the ceramic's lower half held and the film's outer layers rigid. There is no dipole correction. Each material's crystal and surface energy, and an insulator's band edges, were calculated once beforehand, and aren't among this design's timed runs.", "check_against_measurements": {"summary": "The work of adhesion was compared with published wetting, mostly read at second hand (Samsonov 1973, Passerone 2006 and 2007, and others). Nearly all is of liquid drops, whose works were divided by 0.78, the median ratio of the liquids' measured tensions to the calculated surface energies. On 18 pairs, changes were 1.21 J/m² off, against 1.36 for predicting none. All 18 were calculated to wet fully, though 13 were measured at over 90°, perhaps on oxidised faces. Each value is then twice the metal's surface energy, whatever the substrate. With one disputed pair, Cu on TiB₂, the method is no better than predicting no change. The height is unchecked. Those pairs are all on TiB₂, ZrB₂ and HfB₂, so the other borides are unchecked, as are films of Sb, Bi and compounds.", "properties": {"work of adhesion": {"bar": "missed, with an error in a change of 1.21 J/m² where at most 0.45 was allowed, and 55% of signs right where 80% were needed", "least_change_taken_as_resolved": "1.3 J/m²"}}}, "work_of_adhesion_J_per_m2": 3.46, "work_to_part_J_per_m2": 3.46, "work_to_part_before_sides_relax_J_per_m2": 3.91, "work_to_part_by_PET_MAD_J_per_m2": 2.97, "given_back_as_sides_relax_J_per_m2": {"film": 0.35, "ceramic": 0.09}, "contact_angle_degrees": 30, "metal_surface_energy_J_per_m2": 1.85, "ceramic_surface_energy_mean_of_both_faces_J_per_m2": 3.15, "first_layer_above_highest_ceramic_atom_angstrom": 1.68, "first_layer_to_nearest_ceramic_atom": {"Cu–B": {"least_angstrom": 2.07, "mean_angstrom": 2.38, "film_atoms": 14, "film_atoms_near_the_least": 9, "near_means_within_angstrom": 0.35}, "Cu–Ti": {"least_angstrom": 2.42, "mean_angstrom": 2.58, "film_atoms": 14, "film_atoms_near_the_least": 14, "near_means_within_angstrom": 0.35}}, "in_the_top_angstrom_of_a_cell_of_the_bare_face": "4 B and 4 Ti", "area_angstrom2": 78.4, "film_principal_strains": [0.0433, -0.0227], "angle_as_laid_between_film_shortest_in_plane_bond_and_face_shortest_repeat_degrees": 28.4, "k_mesh": [6, 2, 1], "crystals": ["TiB is indexed in Pnma, with a = 6.091 Å, b = 3.044 Å, c = 4.550 Å, as DFT relaxed it. It started from the Crystallography Open Database's entry 9008946, which PET-MAD relaxed first."], "structure_relaxed_by_PET_MAD": {"cell_angstrom": [[0.0, 4.55, 0.0], [-17.225, 0.0, 0.0], [0.0, 0.0, 26.16]], "elements": ["B", "B", "B", "B", "Ti", "Ti", "Ti", "Ti", "Ti", "Ti", "Ti", "Ti", "B", "B", "B", "B", "B", "B", "B", "B", "Ti", "Ti", "Ti", "Ti", "Ti", "Ti", "Ti", "Ti", "B", "B", "B", "B", "B", "B", "B", "B", "Ti", "Ti", "Ti", "Ti", "Ti", "Ti", "Ti", "Ti", "B", "B", "B", "B", "B", "B", "B", "B", "Ti", "Ti", "Ti", "Ti", "Ti", "Ti", "Ti", "Ti", "B", "B", "B", "B", "Cu", "Cu", "Cu", "Cu", "Cu", "Cu", "Cu", "Cu", "Cu", "Cu", "Cu", "Cu", "Cu", "Cu", "Cu", "Cu", "Cu", "Cu", "Cu", "Cu", "Cu", "Cu", "Cu", "Cu", "Cu", "Cu", "Cu", "Cu", "Cu", "Cu", "Cu", "Cu", "Cu", "Cu", "Cu", "Cu", "Cu", "Cu", "Cu", "Cu", "Cu", "Cu", "Cu", "Cu", "Cu", "Cu", "Cu", "Cu", "Cu", "Cu", "Cu", "Cu", "Cu", "Cu", "Cu", "Cu"], "positions_angstrom": [[-2.519, 1.784, 5.5], [-11.131, 1.784, 5.5], [-6.825, 0.492, 5.5], [-15.437, 0.492, 5.5], [-4.529, 0.57, 5.612], [-13.141, 0.57, 5.612], [-0.222, 1.705, 5.612], [-8.835, 1.705, 5.612], [-1.956, 3.985, 6.034], [-10.568, 3.985, 6.034], [-6.262, 2.84, 6.034], [-14.874, 2.84, 6.034], [-3.867, 2.705, 6.2], [-12.479, 2.705, 6.2], [-8.173, 4.12, 6.2], [-16.785, 4.12, 6.2], [-4.717, 1.826, 7.527], [-13.329, 1.826, 7.527], [-0.411, 0.449, 7.527], [-9.023, 0.449, 7.527], [-6.681, 0.561, 7.739], [-15.293, 0.561, 7.739], [-2.375, 1.714, 7.739], [-10.987, 1.714, 7.739], [-4.078, 3.993, 8.168], [-12.69, 3.993, 8.168], [-8.384, 2.832, 8.168], [-16.996, 2.832, 8.168], [-1.742, 4.096, 8.35], [-10.354, 4.096, 8.35], [-6.048, 2.729, 8.35], [-14.66, 2.729, 8.35], [-6.856, 1.828, 9.71], [-15.466, 1.808, 9.695], [-2.542, 0.466, 9.715], [-11.162, 0.448, 9.695], [-0.214, 0.556, 9.886], [-8.83, 0.557, 9.892], [-4.514, 1.742, 9.886], [-13.138, 1.698, 9.883], [-6.23, 4.006, 10.344], [-14.842, 3.972, 10.328], [-1.917, 2.846, 10.38], [-10.538, 2.828, 10.321], [-3.87, 4.122, 10.525], [-12.495, 4.073, 10.501], [-8.19, 2.737, 10.523], [-16.795, 2.713, 10.511], [-4.714, 0.501, 11.827], [-13.324, 0.415, 11.845], [-0.38, 1.814, 11.885], [-9.041, 1.817, 11.849], [-2.341, 0.532, 12.087], [-10.986, 0.51, 12.019], [-6.662, 1.794, 12.049], [-15.262, 1.718, 12.007], [-8.415, 4.024, 12.408], [-16.968, 4.002, 12.358], [-4.082, 2.859, 12.399], [-12.684, 2.771, 12.362], [-1.7, 2.739, 12.701], [-10.385, 2.704, 12.585], [-6.052, 4.176, 12.621], [-14.617, 4.05, 12.608], [-18.174, 8.35, 14.545], [-17.012, 6.114, 14.134], [-20.511, 8.185, 14.653], [-19.481, 6.036, 14.524], [-23.018, 7.726, 14.45], [-21.894, 5.43, 13.974], [-25.411, 7.984, 14.762], [-24.257, 5.555, 14.501], [-27.869, 8.288, 14.396], [-26.608, 5.973, 14.096], [-30.388, 8.427, 14.552], [-29.066, 6.043, 14.507], [-32.823, 8.339, 14.468], [-31.606, 6.098, 14.51], [-18.065, 5.178, 16.526], [-16.838, 7.417, 16.471], [-20.531, 5.101, 16.574], [-19.278, 7.394, 16.633], [-22.962, 4.966, 16.493], [-21.753, 7.271, 16.535], [-25.49, 5.074, 16.563], [-24.187, 7.229, 16.623], [-27.92, 5.097, 16.506], [-26.746, 7.312, 16.587], [-30.384, 5.208, 16.586], [-29.166, 7.447, 16.542], [-32.858, 5.179, 16.51], [-31.619, 7.467, 16.576], [-18.076, 6.554, 18.604], [-16.846, 4.278, 18.604], [-20.537, 6.554, 18.604], [-19.307, 4.278, 18.604], [-22.998, 6.554, 18.604], [-21.767, 4.278, 18.604], [-25.458, 6.554, 18.604], [-24.228, 4.278, 18.604], [-27.919, 6.554, 18.604], [-26.689, 4.278, 18.604], [-30.38, 6.554, 18.604], [-29.149, 4.278, 18.604], [-32.84, 6.554, 18.604], [-31.61, 4.278, 18.604], [-18.076, 8.07, 20.66], [-16.846, 5.795, 20.66], [-20.537, 8.07, 20.66], [-19.307, 5.795, 20.66], [-22.998, 8.07, 20.66], [-21.767, 5.795, 20.66], [-25.458, 8.07, 20.66], [-24.228, 5.795, 20.66], [-27.919, 8.07, 20.66], [-26.689, 5.795, 20.66], [-30.38, 8.07, 20.66], [-29.149, 5.795, 20.66], [-32.84, 8.07, 20.66], [-31.61, 5.795, 20.66]]}, "structure_relaxed_by_DFT": {"cell_angstrom": [[0.0, 4.55, 0.0], [-17.225, 0.0, 0.0], [0.0, 0.0, 26.16]], "elements": ["B", "B", "B", "B", "Ti", "Ti", "Ti", "Ti", "Ti", "Ti", "Ti", "Ti", "B", "B", "B", "B", "B", "B", "B", "B", "Ti", "Ti", "Ti", "Ti", "Ti", "Ti", "Ti", "Ti", "B", "B", "B", "B", "B", "B", "B", "B", "Ti", "Ti", "Ti", "Ti", "Ti", "Ti", "Ti", "Ti", "B", "B", "B", "B", "B", "B", "B", "B", "Ti", "Ti", "Ti", "Ti", "Ti", "Ti", "Ti", "Ti", "B", "B", "B", "B", "Cu", "Cu", "Cu", "Cu", "Cu", "Cu", "Cu", "Cu", "Cu", "Cu", "Cu", "Cu", "Cu", "Cu", "Cu", "Cu", "Cu", "Cu", "Cu", "Cu", "Cu", "Cu", "Cu", "Cu", "Cu", "Cu", "Cu", "Cu", "Cu", "Cu", "Cu", "Cu", "Cu", "Cu", "Cu", "Cu", "Cu", "Cu", "Cu", "Cu", "Cu", "Cu", "Cu", "Cu", "Cu", "Cu", "Cu", "Cu", "Cu", "Cu", "Cu", "Cu", "Cu", "Cu", "Cu", "Cu"], "positions_angstrom": [[-2.519, 1.784, 5.5], [-11.131, 1.784, 5.5], [-6.825, 0.492, 5.5], [-15.437, 0.492, 5.5], [-4.529, 0.57, 5.612], [-13.141, 0.57, 5.612], [-0.222, 1.705, 5.612], [-8.835, 1.705, 5.612], [-1.956, 3.985, 6.034], [-10.568, 3.985, 6.034], [-6.262, 2.84, 6.034], [-14.874, 2.84, 6.034], [-3.867, 2.705, 6.2], [-12.479, 2.705, 6.2], [-8.173, 4.12, 6.2], [-16.785, 4.12, 6.2], [-4.717, 1.826, 7.527], [-13.329, 1.826, 7.527], [-0.411, 0.449, 7.527], [-9.023, 0.449, 7.527], [-6.681, 0.561, 7.739], [-15.293, 0.561, 7.739], [-2.375, 1.714, 7.739], [-10.987, 1.714, 7.739], [-4.078, 3.993, 8.168], [-12.69, 3.993, 8.168], [-8.384, 2.832, 8.168], [-16.996, 2.832, 8.168], [-1.742, 4.096, 8.35], [-10.354, 4.096, 8.35], [-6.048, 2.729, 8.35], [-14.66, 2.729, 8.35], [-6.873, 1.832, 9.694], [-15.482, 1.812, 9.69], [-2.561, 0.459, 9.703], [-11.179, 0.442, 9.682], [-0.247, 0.559, 9.891], [-8.859, 0.56, 9.889], [-4.546, 1.736, 9.89], [-13.164, 1.691, 9.88], [-6.251, 4.008, 10.358], [-14.866, 3.974, 10.344], [-1.938, 2.84, 10.39], [-10.558, 2.822, 10.328], [-3.893, 4.127, 10.517], [-12.508, 4.077, 10.496], [-8.209, 2.728, 10.514], [-16.812, 2.703, 10.508], [-4.736, 0.498, 11.81], [-13.34, 0.407, 11.818], [-0.399, 1.815, 11.871], [-9.06, 1.807, 11.822], [-2.355, 0.536, 12.061], [-10.992, 0.514, 11.996], [-6.67, 1.784, 12.014], [-15.271, 1.712, 12.001], [-8.422, 4.027, 12.39], [-16.974, 4.002, 12.342], [-4.092, 2.849, 12.38], [-12.671, 2.752, 12.342], [-1.724, 2.746, 12.702], [-10.401, 2.682, 12.588], [-6.081, 4.188, 12.629], [-14.616, 4.032, 12.603], [-18.185, 8.355, 14.507], [-17.015, 6.137, 14.083], [-20.512, 8.18, 14.599], [-19.48, 6.029, 14.469], [-23.026, 7.702, 14.407], [-21.881, 5.425, 13.96], [-25.411, 7.964, 14.721], [-24.244, 5.512, 14.426], [-27.863, 8.294, 14.349], [-26.597, 5.961, 14.066], [-30.394, 8.497, 14.458], [-29.048, 6.066, 14.455], [-32.834, 8.385, 14.437], [-31.61, 6.162, 14.463], [-18.064, 5.184, 16.464], [-16.839, 7.428, 16.412], [-20.532, 5.092, 16.505], [-19.281, 7.389, 16.567], [-22.97, 4.96, 16.427], [-21.752, 7.257, 16.465], [-25.502, 5.08, 16.487], [-24.196, 7.226, 16.564], [-27.927, 5.108, 16.451], [-26.758, 7.32, 16.521], [-30.388, 5.218, 16.512], [-29.188, 7.464, 16.465], [-32.855, 5.2, 16.456], [-31.617, 7.488, 16.512], [-18.074, 6.552, 18.52], [-16.844, 4.278, 18.52], [-20.535, 6.552, 18.52], [-19.305, 4.278, 18.52], [-22.996, 6.552, 18.52], [-21.765, 4.278, 18.52], [-25.456, 6.552, 18.52], [-24.226, 4.278, 18.52], [-27.917, 6.552, 18.52], [-26.687, 4.278, 18.52], [-30.378, 6.552, 18.52], [-29.147, 4.278, 18.52], [-32.838, 6.552, 18.52], [-31.608, 4.278, 18.52], [-18.074, 8.069, 20.576], [-16.844, 5.794, 20.576], [-20.535, 8.069, 20.576], [-19.305, 5.794, 20.576], [-22.996, 8.069, 20.576], [-21.765, 5.794, 20.576], [-25.456, 8.069, 20.576], [-24.226, 5.794, 20.576], [-27.917, 8.069, 20.576], [-26.687, 5.794, 20.576], [-30.378, 8.069, 20.576], [-29.147, 5.794, 20.576], [-32.838, 8.069, 20.576], [-31.608, 5.794, 20.576]]}, "run_times": ["search of a film's placings with PET-MAD (120 atoms): 173 s on 16 vCPUs (AMD EPYC).", "r²SCAN+rVV10 relaxation of a slab, 5 runs (56 to 120 atoms): 38 to 704 s each on 16 vCPUs (AMD EPYC, Intel Xeon)."]}